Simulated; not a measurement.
{"formula": "RhGe4P4", "space_group": "P1", "property": "Bader charges", "method": {"name": "r²SCAN, with Bader's analysis of the density", "program": "our DFT code", "known_error": "In our tests on over 100 crystals, our DFT code's and VASP's mean charges of an element differed by 0.01 e in the median, and by about 0.3 e at most, in perchlorates, where our DFT code's match a calculation with all the electrons."}, "notes": ["Sites are numbered by element in the order of the structure's list, and are given only where an element's atoms differ by 0.05 e or more.", "A Bader charge is not an oxidation state: in a salt it's usually smaller, and in an alloy it also counts how the atoms share the space.", "Our own script averages the atoms' charges, and gives any maximum of the density on a bond between two like atoms of a non-metal or metalloid to those atoms.", "Electrons between the atoms, as in an electride, count as an atom's unless the density has a maximum there."], "structure": {"cell": {"a": 5.126, "b": 5.859, "c": 6.358, "alpha": 84.93, "beta": 68.49, "gamma": 70.4}, "sites": [["Rh", "1a", 0, 0, 0], ["Ge", "1a", 0.2359, 0.3349, 0.4261], ["Ge", "1a", 0.355, 0.5805, 0.8817], ["Ge", "1a", 0.669, 0.7638, 0.2254], ["Ge", "1a", 0.8382, 0.9659, 0.6856], ["P", "1a", 0.1566, 0.0086, 0.3105], ["P", "1a", 0.3286, 0.2146, 0.7624], ["P", "1a", 0.6328, 0.3939, 0.1181], ["P", "1a", 0.7646, 0.6328, 0.5656]], "relaxed_in": "r²SCAN", "starting_structure": "a calculated one from the Open Quantum Materials Database"}, "values": {"mean_charges_e": {"Rh": -0.2, "Ge": 0.59, "P": -0.54}, "charges_of_unlike_sites_e": {"Ge1": 0.66, "Ge2": 0.56, "Ge3": 0.56, "Ge4": 0.58, "P1": -0.51, "P2": -0.5, "P3": -0.48, "P4": -0.67}, "mean_basin_volumes_Å3": {"Rh": 17.6, "Ge": 16.7, "P": 20.7}}, "ground_state": {"method": "r²SCAN", "program": "our DFT code", "energy_above_hull_meV_per_atom": 81, "magnetic_order": "none"}, "run_times": {"this_property": ["Our DFT code, r²SCAN single point with Bader charges (9 atoms, 560 k-points): 23 s on 16 vCPUs (AMD EPYC)."]}}